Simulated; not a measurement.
{"formula": "RbTlCl2F2", "space_group": "Cmcm", "property": "band gap", "method": {"name": "HSE06, without phonons or spin–orbit coupling, but for the values that name the coupling", "program": "dft", "known_error": "In our tests on 150 semiconductors to which it gave 1 to 4 eV, HSE06 missed the measured gap by 0.3 eV on average, and was up to about 1 eV too narrow in ionic ones."}, "notes": ["The change that spin–orbit coupling makes to the gap is from HSE06 made self-consistent with it.", "Coordinates of k are in the reciprocal axes of the conventional cell."], "structure": {"cell": {"a": 4.508, "b": 15.18, "c": 8.838}, "sites": [["Rb", "4c", 0, 0.3448, 0.25], ["Tl", "4a", 0, 0, 0], ["Cl", "8f", 0, 0.1587, 0.035], ["F", "4b", 0, 0.5, 0], ["F", "4c", 0, 0.9651, 0.25]], "relaxed_in": "r²SCAN+rVV10", "starting_structure": "a calculated one, made by putting other elements into a structure from the Materials Project or the Crystallography Open Database and relaxing it with the learned potential PET-OMat"}, "values": {"band_gap_eV": 3.5, "gap_type": "indirect", "valence_top_at": "zone-boundary point k = (0.5, 0.5, 0)", "conduction_bottom_at": "Γ", "least_direct_gap_eV": 3.68, "least_direct_gap_at": "Γ", "band_gap_with_spin_orbit_eV": 3.49, "least_direct_gap_with_spin_orbit_eV": 3.69}, "ground_state": {"method": "r²SCAN+rVV10", "program": "dft", "energy_above_hull_meV_per_atom": 9, "band_gap_eV": 2.62, "band_gap_with_spin_orbit_eV": 2.62, "magnetic_order": "none"}, "run_times": {"this_property": ["HSE06 single point with band energies, 2 runs (12 atoms): 8 s (12 k-points, bands at 1 k-point) and 19 s (45 k-points, bands at 5 k-points) on 16 vCPUs (Intel Xeon).", "HSE06+SOC single point with band energies (12 atoms, 12 k-points, bands at 1 k-point): 29 s on 16 vCPUs (AMD EPYC).", "Together these used 15 vCPU-minutes."]}}